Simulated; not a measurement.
{"formula": "LiCuCl4", "space_group": "P2_1/c", "property": "orbital make-up of the electronic states", "method": {"name": "r²SCAN+rVV10, with Löwdin's projections of the states", "program": "our DFT code", "known_error": "In our tests on 61 crystals, our DFT code and VASP agreed within 0.05 eV on a centre and 1 point on a share nine times in ten, but another choice of orbitals often changes a share by 10 to 60% of itself, and typically moves a centre by 0.1 eV, or by 0.3 for an early metal's d and 0.7 for a metal's p."}, "notes": ["Our DFT code projects the states on free atoms' orbitals, made orthogonal by Löwdin's method, and our own script averages over energy, so counts and shares are approximate.", "A shell's centre is the mean energy of the middle 80% of its filled states, over all its element's atoms, and its marks are the means around their 10% and 90% points. Its count includes its share of the bonds, so a formally empty shell has one too.", "Energies are from the valence-band top, and states are counted down to −12 eV, or −17 for Cl 3p. A shell may have gaps between its marks, so its centre is a mean and needn't be a level. Weight in a distant band can pull a mark far out, and the centre too.", "The shares of the highest filled and the lowest empty state are means over any states that are degenerate with them. Those within 0.3 eV can differ, since a flatter band nearby can outweigh that state.", "The rest of the states lies in shells that aren't named, such as most elements' outer s, or in no orbital, as between the atoms. Most metals' empty p shells aren't projected on, so their neighbours' counts and shares take in part of that weight."], "caution": "The crystal's structure or ground state is in some doubt; see the notes after the results.", "structure": {"cell": {"a": 6.018, "b": 3.692, "c": 12.315, "beta": 117.05}, "sites": [["Li", "2a", 0, 0, 0], ["Cu", "2d", 0.5, 0, 0.5], ["Cl", "4e", 0.2114, 0.1442, 0.8693], ["Cl", "4e", 0.3083, 0.4991, 0.1131]], "relaxed_in": "r²SCAN+rVV10", "starting_structure": "a calculated one from the Alexandria database"}, "values": {"filled_shells": {"Cu 3d": {"electrons_per_atom": 9.2, "centre_eV": -2.67, "lower_mark_eV": -4.2, "upper_mark_eV": -0.8}, "Cl 3p": {"electrons_per_atom": 5.4, "centre_eV": -1.77, "lower_mark_eV": -4.0, "upper_mark_eV": -0.3}}, "shares_within_0.3_eV_of_the_valence_band_top_percent": {"Cl 3p": 88, "Cu 3d": 11, "the rest": 1}, "shares_within_0.3_eV_of_the_conduction_band_bottom_percent": {"Cl 3p": 68, "Cu 3d": 30, "the rest": 2}, "shares_of_the_highest_filled_state_percent": {"Cl 3p": 96, "Cu 3d": 3, "the rest": 1}, "shares_of_the_lowest_empty_state_percent": {"Cl 3p": 65, "Cu 3d": 32, "the rest": 3}}, "ground_state": {"method": "r²SCAN+rVV10", "program": "our DFT code", "energy_above_hull_meV_per_atom": 43, "magnetic_order": "none"}, "notes_on_the_results": {"notes": ["The remaining notes are on the crystal's structure and ground state.", "At its size, the gap in r²SCAN+rVV10 is typically 20 to 40% too narrow, by our tests, and can be under half the real one."]}, "run_times": {"this_property": ["Our DFT code, r²SCAN+rVV10 single point with density of states (12 atoms, 120 k-points, 675-point k-mesh for the density of states): 28 s on 16 vCPUs (Intel Xeon)."]}}